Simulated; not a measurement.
{"formula": "NaLaMgWO6", "space_group": "C2/m", "property": "spin–orbit splittings at the band edges", "method": {"name": "r²SCAN with spin–orbit coupling", "program": "dft", "known_error": "In our tests on 11 semiconductors with no atom heavier than tellurium, r²SCAN's split-off energies were typically 5% under the measured ones (in Carrier and Wei, arXiv:cond-mat/0403409), while its gaps are usually too narrow, and its spin splittings have had only one test against measurement (Sakano et al., arXiv:1205.3005)."}, "notes": ["The bands, and so the gap, were made self-consistent with spin–orbit coupling, with no atom moved.", "The crystal has an inversion, which with time reversal keeps every level twofold, so no band's spins are split.", "Coordinates of k are in the reciprocal axes of the conventional cell.", "The remaining notes are on the crystal's structure and ground state.", "In a wide-gap oxide of Ti, V, Nb, Ta, Mo or W, the gap in r²SCAN is typically 0 to 15% below the measured edge of absorption, by our tests."], "structure": {"cell": {"a": 7.768, "b": 7.857, "c": 7.874, "beta": 90.13}, "sites": [["Na", "4g", 0, 0.248, 0], ["La", "4h", 0, 0.2469, 0.5], ["Mg", "4i", 0.252, 0, 0.7547], ["W", "4i", 0.2486, 0, 0.2331], ["O", "4i", 0.0101, 0, 0.2062], ["O", "4i", 0.1969, 0, 0.4941], ["O", "4i", 0.3027, 0, 0.009], ["O", "4i", 0.4902, 0, 0.3083], ["O", "8j", 0.2517, 0.2406, 0.2671]], "relaxed_in": "r²SCAN", "starting_structure": "a measured one from the Crystallography Open Database"}, "values": {"r²SCAN_gap_without_the_coupling_eV": 3.56, "r²SCAN_gap_with_the_coupling_eV": 3.52, "valence_top_at": "near k = (0, 0.79, 0)", "conduction_bottom_at": "zone-boundary point k = (0, 0, 0.5)", "valence_spin_splitting_meV": 0, "valence_spin_splitting_coefficient_α_eV_Å": 0, "conduction_spin_splitting_meV": 0, "conduction_spin_splitting_coefficient_α_eV_Å": 0}, "ground_state": {"method": "r²SCAN", "program": "dft", "energy_above_hull_meV_per_atom": 0, "magnetic_order": "none"}, "notes_on_the_results": {"notes": ["Without the coupling, neither edge is a threefold level that lies clear of the other bands, so no split-off energy is given."]}, "run_times": {"this_property": ["r²SCAN+SOC single point with band energies (20 atoms, 32 k-points, with a search for the band edges over many further k-points): 16 s on 16 vCPUs (AMD EPYC)."]}}